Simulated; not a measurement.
{"material": "NbB on AlGaSb₂(001)", "family": "metallic compounds on III–V and II–VI semiconductors", "design": {"semiconductor": "AlGaSb2", "face": "(001)", "contact": "NbB"}, "name": "NbB on AlGaSb₂(001)", "semiconductor": "AlGaSb2", "semiconductor_face": "(001)", "contact": "NbB", "contact_structure": "relaxed from COD 1511254", "contact_space_group": "Cmcm", "spin": "none, so any magnetic order is left out", "terminating_element": null, "segregated_element": null, "method": "Periodic cells of alternating semiconductor and contact, each with two interfaces and its own orientation of the contact, which takes the strain. The learned potential PET-MAD chose each cell's endings and arrangement. Our DFT code then relaxed all but the semiconductor's middle in r²SCAN (PAW, 480 eV). A barrier joins r²SCAN's Fermi level to the bulk's HSE06 band edges through the electrostatic potential in that middle, with spin–orbit coupling in the valence edge. It and the interface energy are means of the cell's two interfaces. The interface energy is against the bulk semiconductor and the strained contact, whose strain energy is the learned potential's, at the chemical potentials given, and against the pure element for any added atoms. A relaxation has settled once its forces are under 0.12 eV/Å and the next step promises under 0.03 eV, or once they are under 0.35 eV/Å and two steps have gained under 0.03 eV.", "check_against_measurements": {"summary": "This method failed its comparison with measurements on such contacts. Against 47 published barriers of cleanly laid contacts on III–V crystals, nearly all pure metals and two on an antimony-covered face, it was 0.30 eV off (root mean square), and 0.19 eV too low on average. The difference between two contacts on one crystal was 0.22 eV off, which is worse than the 0.17 eV of predicting none, though the difference between two semiconductors under one metal did beat that. These compounds, the ordered alloys and interface energies are unchecked. So these values are this method's, and aren't known to be a real contact's.", "properties": {}}, "notes": ["with one cell, the barrier is that of the arrangement found, and another search could give a different one", "every interface is clean and at 0 K; the search lets the outer 3 to 4 Å of each crystal mix, which for a reactive metal can take up most or all of the contact, as that may be only 11 Å thick", "the search is short and can miss the lowest arrangement, and the barriers have no image lowering or band bending", "the k-mesh is shifted to leave out the zone's centre, so states at a band's very edge aren't sampled; a negative barrier means that the Fermi level lies in the band, and its size is rough", "VASP supplied the band edges' small steps from the k-mesh to the true extrema, and the spin–orbit shift", "AlGaSb₂ is an ordered crystal, which stands for the alloy with equal parts", "a parent compound's calculated gap is 0.2 to 0.4 eV too narrow, so this crystal's is probably narrower than the real alloy's"], "electron_barrier_eV": 0.54, "hole_barrier_eV": 0.3, "hse06_band_gap_eV": 0.85, "interface_energy_J_per_m2": 1.53, "values_are": "means over the cells", "cells_without_a_result": 0, "barrier_standard_error_eV": 0.18, "barrier_standard_error_is": "from the difference between a cell's two interfaces", "chemical_potentials_against_the_elements_eV": {"Al": -0.33, "Ga": -0.33, "Sb": -0.17, "Nb": -0.85, "B": -0.85}, "cells": [{"contact_face": "(010)", "contact_strains_percent": [2.6, -1.5], "area_angstrom2": 95.0, "formula": "Al20B54Ga21Nb55Sb44", "electron_barrier_eV": 0.54, "hole_barrier_eV": 0.3, "interface_energy_J_per_m2": 1.53, "rough_electron_barriers_at_the_semiconductors_upper_and_lower_faces_from_the_field_in_its_middle_eV": [0.73, 0.36], "k_mesh": [4, 4, 1], "largest_force_eV_per_angstrom": 0.1, "relaxation_settled": true, "thickest_mixed_layer_angstrom": 0.2, "contact_atoms": 109, "contact_atoms_over_3.6_angstrom_from_the_semiconductors": 74, "structure_from_the_learned_potential": {"lattice_angstrom": [[4.358, 8.716, 0.0], [-8.716, 4.358, 0.0], [-2.732, -0.448, 39.293]], "species": ["Nb", "Nb", "Nb", "Nb", "Nb", "Nb", "Nb", "Nb", "Nb", "B", "B", "B", "B", "B", "B", "B", "B", "B", "B", "B", "B", "B", "B", "B", "B", "B", "B", "Nb", "Nb", "Nb", "Nb", "Nb", "Nb", "Nb", "Nb", "Nb", "Al", "Al", "Al", "Al", "Al", "Sb", "Sb", "Sb", "Sb", "Sb", "Sb", "Sb", "Sb", "Sb", "Ga", "Ga", "Ga", "Ga", "Ga", "Sb", "Sb", "Sb", "Sb", "Sb", "Al", "Al", "Al", "Al", "Al", "Sb", "Sb", "Sb", "Sb", "Sb", "Ga", "Ga", "Ga", "Ga", "Ga", "Sb", "Sb", "Sb", "Sb", "Sb", "Al", "Al", "Al", "Al", "Al", "Sb", "Sb", "Sb", "Sb", "Sb", "Ga", "Ga", "Ga", "Ga", "Ga", "Sb", "Sb", "Sb", "Sb", "Sb", "Al", "Al", "Al", "Al", "Al", "Sb", "Sb", "Sb", "Sb", "Sb", "Ga", "Ga", "Ga", "Ga", "Sb", "Sb", "Sb", "Sb", "Nb", "Sb", "Ga", "Ga", "Nb", "Nb", "Nb", "Nb", "Nb", "Nb", "Nb", "Nb", "Nb", "B", "B", "B", "B", "B", "B", "B", "B", "B", "B", "B", "B", "B", "B", "B", "B", "B", "B", "Nb", "Nb", "Nb", "Nb", "Nb", "Nb", "Nb", "Nb", "Nb", "Nb", "Nb", "Nb", "Nb", "Nb", "Nb", "Nb", "Nb", "Nb", "B", "B", "B", "B", "B", "B", "B", "B", "B", "B", "B", "B", "B", "B", "B", "B", "B", "B", "Nb", "Nb", "Nb", "Nb", "Nb", "Nb", "Nb", "Nb", "Nb"], "cartesian_positions_angstrom": [[-4.144, 9.36, -16.842], [-1.233, 7.897, -16.837], [-2.689, 5.0, -16.832], [-1.236, 0.643, -16.829], [-7.047, 3.541, -16.827], [-5.598, 6.45, -16.826], [0.209, 3.539, -16.825], [-4.141, 2.093, -16.825], [1.668, 6.454, -16.82], [-6.32, 8.628, -16.079], [-3.413, 7.177, -16.078], [-1.958, 10.075, -16.077], [-4.86, 4.268, -16.066], [0.939, 8.628, -16.062], [-1.964, 2.821, -16.056], [-0.52, 5.726, -16.057], [-4.866, 11.534, -16.053], [-7.789, 5.727, -16.046], [-2.686, 8.623, -15.154], [-2.696, 1.364, -15.135], [-1.243, 4.277, -15.129], [-8.499, 4.267, -15.118], [-4.136, 5.731, -15.094], [-5.59, 10.088, -15.088], [-7.059, 7.17, -15.086], [-5.587, 2.812, -15.084], [0.209, 7.174, -15.082], [-6.309, 4.995, -14.308], [0.94, 4.984, -14.308], [-4.851, 7.916, -14.307], [-3.389, 10.766, -14.306], [2.398, 7.91, -14.291], [-0.531, 9.337, -14.29], [-1.981, 6.467, -14.277], [-3.402, 3.563, -14.275], [-0.545, 2.1, -14.261], [-6.985, 7.2, -12.687], [-5.637, 10.066, -12.665], [0.276, 7.095, -12.637], [-5.563, 2.84, -12.622], [-4.295, 5.784, -12.596], [-4.081, 12.926, -12.493], [1.483, 10.126, -12.362], [-1.217, 4.405, -12.337], [-2.7, 8.614, -12.31], [0.967, 2.251, -10.033], [-0.268, 10.95, -10.033], [-5.197, 10.789, -9.975], [0.619, 6.656, -9.918], [-4.854, 6.431, -9.873], [-8.694, 4.363, -8.601], [0.161, 4.37, -8.538], [-4.484, 8.689, -8.452], [-0.016, 8.799, -8.478], [-4.372, 4.288, -8.409], [-6.572, 4.307, -6.905], [2.169, 4.356, -6.799], [2.201, 8.79, -6.955], [-2.101, 4.354, -7.015], [-2.227, 8.709, -6.987], [-2.179, 10.896, -5.38], [-6.537, 6.537, -5.38], [2.179, 6.537, -5.38], [-2.179, 2.179, -5.38], [-2.179, 6.537, -5.38], [-4.358, 2.179, -3.836], [-4.358, 6.537, -3.836], [-4.358, 10.896, -3.836], [0.0, 2.179, -3.836], [0.0, 6.537, -3.836], [-4.358, 4.358, -2.304], [-4.358, 8.716, -2.304], [0.0, 0.0, -2.304], [0.0, 4.358, -2.304], [0.0, 8.716, -2.304], [-6.537, 4.358, -0.772], [2.179, 4.358, -0.772], [2.179, 8.716, -0.772], [-2.179, 4.358, -0.772], [-2.179, 8.716, -0.772], [-2.179, 10.896, 0.772], [-6.537, 6.537, 0.772], [2.179, 6.537, 0.772], [-2.179, 2.179, 0.772], [-2.179, 6.537, 0.772], [-4.358, 2.179, 2.316], [-4.358, 6.537, 2.316], [-4.358, 10.896, 2.316], [0.0, 2.179, 2.316], [0.0, 6.537, 2.316], [-4.358, 4.358, 3.848], [-4.358, 8.716, 3.848], [0.0, 0.0, 3.848], [0.0, 4.358, 3.848], [0.0, 8.716, 3.848], [-6.537, 4.358, 5.38], [2.179, 4.358, 5.38], [2.179, 8.716, 5.38], [-2.179, 4.358, 5.38], [-2.179, 8.716, 5.38], [-2.092, 10.911, 6.971], [-6.459, 6.539, 6.852], [2.016, 6.517, 6.925], [-2.308, 2.139, 6.957], [-2.034, 6.579, 6.938], [0.028, 2.15, 8.249], [-4.416, 10.833, 8.316], [-4.294, 6.587, 8.385], [0.019, 6.764, 8.664], [-0.039, 10.661, 8.738], [-0.872, 4.371, 9.334], [-3.363, 4.302, 9.383], [4.157, 8.708, 9.705], [-4.071, 8.728, 9.936], [-1.832, 8.458, 11.64], [2.388, 9.608, 11.7], [-7.326, 3.838, 11.788], [-0.123, 3.806, 11.87], [-4.637, 2.365, 11.883], [-3.466, 5.19, 11.921], [1.153, 6.683, 12.139], [-4.832, 9.581, 12.145], [-1.087, 6.025, 13.635], [3.328, 7.488, 13.677], [0.375, 1.598, 13.681], [-2.5, 3.093, 13.69], [0.369, 8.89, 13.69], [-3.963, 7.444, 13.698], [-2.526, 10.378, 13.712], [1.848, 4.527, 13.752], [-5.45, 4.565, 13.768], [-4.694, 2.373, 14.419], [1.122, 6.716, 14.514], [-4.69, 9.634, 14.518], [-6.158, 6.728, 14.528], [-1.792, 8.184, 14.565], [-0.338, 3.822, 14.567], [-3.248, 5.262, 14.57], [-1.793, 0.912, 14.572], [-3.252, 12.536, 14.606], [0.372, 5.278, 15.468], [-1.07, 9.626, 15.474], [-2.514, 6.726, 15.478], [1.847, 8.176, 15.48], [-3.962, 3.818, 15.482], [-1.057, 2.36, 15.489], [-3.977, 11.087, 15.504], [-5.411, 8.172, 15.504], [-6.896, 5.28, 15.527], [-3.25, 1.641, 16.235], [2.569, 6.002, 16.237], [-0.337, 7.443, 16.244], [-6.139, 3.087, 16.255], [-3.248, 8.902, 16.254], [-1.786, 4.551, 16.254], [1.106, 3.09, 16.26], [-4.692, 6.004, 16.266], [-0.346, 0.192, 16.273], [0.39, 5.274, 18.092], [-5.425, 8.181, 18.093], [-2.515, 6.728, 18.096], [-1.068, 2.37, 18.099], [-6.874, 5.273, 18.102], [-3.968, 3.822, 18.093], [1.839, 8.181, 18.094], [-3.969, 11.086, 18.101], [-1.063, 9.63, 18.09], [1.113, 3.097, 18.845], [-4.695, 6.0, 18.844], [-1.791, 4.548, 18.843], [-0.339, 0.19, 18.848], [-6.149, 3.095, 18.845], [-3.244, 1.641, 18.842], [2.566, 6.001, 18.839], [-3.242, 8.906, 18.842], [-0.337, 7.454, 18.84], [1.84, 4.549, 19.872], [-3.969, 7.454, 19.873], [-1.064, 6.001, 19.875], [0.386, 1.642, 19.878], [-5.421, 4.546, 19.876], [-2.519, 3.095, 19.876], [3.293, 7.454, 19.875], [-2.515, 10.358, 19.874], [0.388, 8.906, 19.872], [-6.149, 6.728, 20.618], [-3.242, 5.274, 20.621], [-0.339, 3.823, 20.623], [-7.602, 3.822, 20.625], [-4.696, 2.369, 20.62], [-1.792, 0.916, 20.625], [-4.696, 9.633, 20.618], [-1.788, 8.18, 20.621], [1.115, 6.729, 20.621]]}, "structure_relaxed_in_r2scan": {"lattice_angstrom": [[4.358, 8.716, 0.0], [-8.716, 4.358, 0.0], [-2.735, -0.449, 39.305]], "species": ["Nb", "Nb", "Nb", "Nb", "Nb", "Nb", "Nb", "Nb", "Nb", "B", "B", "B", "B", "B", "B", "B", "B", "B", "B", "B", "B", "B", "B", "B", "B", "B", "B", "Nb", "Nb", "Nb", "Nb", "Nb", "Nb", "Nb", "Nb", "Nb", "Al", "Al", "Al", "Al", "Al", "Sb", "Sb", "Sb", "Sb", "Sb", "Sb", "Sb", "Sb", "Sb", "Ga", "Ga", "Ga", "Ga", "Ga", "Sb", "Sb", "Sb", "Sb", "Sb", "Al", "Al", "Al", "Al", "Al", "Sb", "Sb", "Sb", "Sb", "Sb", "Ga", "Ga", "Ga", "Ga", "Ga", "Sb", "Sb", "Sb", "Sb", "Sb", "Al", "Al", "Al", "Al", "Al", "Sb", "Sb", "Sb", "Sb", "Sb", "Ga", "Ga", "Ga", "Ga", "Ga", "Sb", "Sb", "Sb", "Sb", "Sb", "Al", "Al", "Al", "Al", "Al", "Sb", "Sb", "Sb", "Sb", "Sb", "Ga", "Ga", "Ga", "Ga", "Sb", "Sb", "Sb", "Sb", "Nb", "Sb", "Ga", "Ga", "Nb", "Nb", "Nb", "Nb", "Nb", "Nb", "Nb", "Nb", "Nb", "B", "B", "B", "B", "B", "B", "B", "B", "B", "B", "B", "B", "B", "B", "B", "B", "B", "B", "Nb", "Nb", "Nb", "Nb", "Nb", "Nb", "Nb", "Nb", "Nb", "Nb", "Nb", "Nb", "Nb", "Nb", "Nb", "Nb", "Nb", "Nb", "B", "B", "B", "B", "B", "B", "B", "B", "B", "B", "B", "B", "B", "B", "B", "B", "B", "B", "Nb", "Nb", "Nb", "Nb", "Nb", "Nb", "Nb", "Nb", "Nb"], "cartesian_positions_angstrom": [[-4.149, 9.355, -16.855], [-1.224, 7.892, -16.847], [-2.688, 4.993, -16.841], [-1.235, 0.634, -16.851], [-7.037, 3.54, -16.85], [-5.596, 6.451, -16.844], [0.217, 3.54, -16.841], [-4.141, 2.088, -16.844], [1.668, 6.446, -16.837], [-6.325, 8.627, -16.081], [-3.416, 7.173, -16.084], [-1.954, 10.078, -16.093], [-4.861, 4.265, -16.078], [0.946, 8.622, -16.077], [-1.961, 2.814, -16.079], [-0.516, 5.722, -16.069], [-4.867, 11.532, -16.076], [-7.784, 5.725, -16.071], [-2.692, 8.619, -15.15], [-2.694, 1.362, -15.137], [-1.238, 4.273, -15.134], [-8.49, 4.265, -15.147], [-4.141, 5.73, -15.089], [-5.601, 10.084, -15.097], [-7.047, 7.171, -15.1], [-5.585, 2.816, -15.098], [0.221, 7.164, -15.09], [-6.311, 4.994, -14.317], [0.941, 4.977, -14.297], [-4.858, 7.923, -14.3], [-3.398, 10.772, -14.327], [2.418, 7.928, -14.297], [-0.536, 9.328, -14.302], [-1.98, 6.463, -14.283], [-3.395, 3.564, -14.279], [-0.545, 2.081, -14.28], [-7.013, 7.168, -12.663], [-5.637, 10.097, -12.653], [0.283, 7.102, -12.626], [-5.565, 2.83, -12.64], [-4.299, 5.784, -12.596], [-4.008, 12.908, -12.436], [1.432, 10.113, -12.304], [-1.22, 4.421, -12.32], [-2.714, 8.622, -12.289], [0.971, 2.218, -10.018], [-0.405, 10.953, -10.029], [-5.196, 10.835, -9.978], [0.609, 6.644, -9.91], [-4.834, 6.444, -9.89], [-8.695, 4.366, -8.555], [0.172, 4.348, -8.515], [-4.475, 8.712, -8.46], [-0.022, 8.798, -8.466], [-4.354, 4.299, -8.411], [-6.556, 4.309, -6.905], [2.185, 4.359, -6.808], [2.191, 8.79, -6.947], [-2.095, 4.35, -7.007], [-2.23, 8.71, -6.98], [-2.179, 10.896, -5.38], [-6.537, 6.537, -5.38], [2.179, 6.537, -5.38], [-2.179, 2.179, -5.38], [-2.179, 6.537, -5.38], [-4.358, 2.179, -3.836], [-4.358, 6.537, -3.836], [-4.358, 10.896, -3.836], [0.0, 2.179, -3.836], [0.0, 6.537, -3.836], [-4.358, 4.358, -2.304], [-4.358, 8.716, -2.304], [0.0, 0.0, -2.304], [0.0, 4.358, -2.304], [0.0, 8.716, -2.304], [-6.537, 4.358, -0.772], [2.179, 4.358, -0.772], [2.179, 8.716, -0.772], [-2.179, 4.358, -0.772], [-2.179, 8.716, -0.772], [-2.179, 10.896, 0.772], [-6.537, 6.537, 0.772], [2.179, 6.537, 0.772], [-2.179, 2.179, 0.772], [-2.179, 6.537, 0.772], [-4.358, 2.179, 2.316], [-4.358, 6.537, 2.316], [-4.358, 10.896, 2.316], [0.0, 2.179, 2.316], [0.0, 6.537, 2.316], [-4.358, 4.358, 3.848], [-4.358, 8.716, 3.848], [0.0, 0.0, 3.848], [0.0, 4.358, 3.848], [0.0, 8.716, 3.848], [-6.537, 4.358, 5.38], [2.179, 4.358, 5.38], [2.179, 8.716, 5.38], [-2.179, 4.358, 5.38], [-2.179, 8.716, 5.38], [-2.072, 10.915, 6.968], [-6.468, 6.539, 6.844], [2.01, 6.519, 6.913], [-2.307, 2.136, 6.963], [-2.044, 6.584, 6.958], [0.031, 2.14, 8.25], [-4.42, 10.853, 8.278], [-4.321, 6.599, 8.403], [0.043, 6.773, 8.689], [-0.037, 10.698, 8.759], [-0.831, 4.381, 9.308], [-3.302, 4.33, 9.323], [4.145, 8.699, 9.713], [-4.116, 8.762, 9.912], [-1.811, 8.448, 11.692], [2.364, 9.596, 11.7], [-7.326, 3.861, 11.796], [-0.166, 3.818, 11.86], [-4.661, 2.345, 11.927], [-3.476, 5.166, 11.9], [1.16, 6.692, 12.156], [-4.773, 9.548, 12.172], [-1.098, 6.009, 13.65], [3.34, 7.492, 13.676], [0.36, 1.602, 13.672], [-2.518, 3.082, 13.703], [0.365, 8.912, 13.699], [-3.942, 7.417, 13.699], [-2.512, 10.388, 13.72], [1.842, 4.53, 13.728], [-5.444, 4.553, 13.767], [-4.695, 2.371, 14.473], [1.131, 6.708, 14.521], [-4.707, 9.631, 14.524], [-6.156, 6.737, 14.516], [-1.789, 8.181, 14.559], [-0.334, 3.82, 14.572], [-3.237, 5.251, 14.589], [-1.798, 0.917, 14.58], [-3.255, 12.538, 14.601], [0.383, 5.272, 15.466], [-1.07, 9.624, 15.5], [-2.514, 6.724, 15.495], [1.848, 8.175, 15.484], [-3.967, 3.818, 15.5], [-1.061, 2.36, 15.499], [-3.98, 11.086, 15.511], [-5.412, 8.17, 15.485], [-6.896, 5.279, 15.52], [-3.253, 1.646, 16.255], [2.57, 5.998, 16.248], [-0.335, 7.443, 16.254], [-6.141, 3.086, 16.268], [-3.247, 8.902, 16.259], [-1.785, 4.544, 16.269], [1.113, 3.088, 16.259], [-4.699, 6.008, 16.269], [-0.346, 0.193, 16.283], [0.39, 5.272, 18.091], [-5.424, 8.176, 18.094], [-2.516, 6.723, 18.094], [-1.066, 2.367, 18.104], [-6.878, 5.272, 18.107], [-3.969, 3.82, 18.099], [1.841, 8.174, 18.099], [-3.972, 11.08, 18.104], [-1.066, 9.626, 18.094], [1.112, 3.094, 18.844], [-4.694, 5.998, 18.848], [-1.791, 4.547, 18.847], [-0.342, 0.186, 18.852], [-6.15, 3.091, 18.846], [-3.246, 1.639, 18.844], [2.566, 5.998, 18.843], [-3.243, 8.902, 18.846], [-0.339, 7.449, 18.842], [1.839, 4.545, 19.878], [-3.971, 7.447, 19.877], [-1.066, 5.996, 19.878], [0.388, 1.643, 19.883], [-5.422, 4.546, 19.883], [-2.519, 3.094, 19.882], [3.293, 7.45, 19.88], [-2.516, 10.356, 19.879], [0.387, 8.906, 19.882], [-6.147, 6.724, 20.627], [-3.245, 5.273, 20.631], [-0.341, 3.82, 20.629], [-7.6, 3.82, 20.631], [-4.696, 2.367, 20.624], [-1.796, 0.916, 20.626], [-4.697, 9.629, 20.625], [-1.791, 8.177, 20.627], [1.113, 6.722, 20.621]]}}], "notes_on_the_results": {"notes": ["the chemical potentials given are in the middle of the range that the two crystals allow; the search could add or remove atoms at those, as if from a reservoir, and the interface energy includes what that gained; had the two crystals been their only source, with pure elements left over, the same cells would give about 1.7 J/m², or less if those elements reacted in turn"]}, "run_times": ["structure search with the learned potential PET-MAD, 8 runs (82 to 194 atoms): 454 to 893 s each on 16 vCPUs (AMD EPYC, Intel Xeon).", "r²SCAN relaxation in our DFT code (194 atoms): 239 s on 16 vCPUs (AMD EPYC).", "r²SCAN single point in our DFT code (194 atoms): 380 s on 60 vCPUs (AMD EPYC)."]}